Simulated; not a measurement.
{"formula": "Ca(NH2SO3)2·4H2O", "space_group": "C2/c", "property": "one free layer's structure and bands, and the energy to peel it off the crystal", "method": {"name": "r²SCAN+rVV10, with HSE06 for the gap that is marked so", "program": "dft", "known_error": "In our tests its exfoliation energies lay within the wide scatter of measurements for three crystals and 35% under the one measurement for a fourth, the gaps of 11 monolayers were on average a fifth narrower than tunnelling spectra give on a substrate (which itself narrows them), and the ionisation energies of three dichalcogenides were within 0.15 eV of the usual values on a substrate, so that with the narrow gaps their affinities came out 0.4 to 0.6 eV too large, while wide-gap BN's ionisation energy was 1.5 eV too small. Those tests were all without HSE06."}, "notes": ["The layers touch through hydrogen atoms and may be held by hydrogen bonds, which hold none of the crystals in our tests.", "Here k is in the reciprocal vectors of the layer's cell.", "The layer's values leave out spin–orbit coupling.", "The shortest contact between the crystal's layers is H–O.", "The layer was relaxed with about 14 Å of vacuum between its images, keeping its symmetry, and wasn't tested for distortions or unstable vibrations. Its cell is converged to about 0.3% by its stress, with any steps made between relaxations in fixed cells.", "The space group and the ground state are the bulk crystal's, as are the sizes of the errors in the later notes, though their warnings about the method hold for the layer too.", "The remaining notes are on the crystal's structure and ground state.", "The gap in r²SCAN+rVV10 is typically 20 to 30% too narrow, by our tests."], "caution": "Some of these results are doubtful; see the notes after them.", "structure": {"free_layer": {"layer_group_in_its_standard_setting": "c211", "cell": {"a": 6.999, "b": 6.999, "gamma": 114.82}, "columns": ["element", "x", "y", "height_Å"], "atoms": [["Ca", 0.99, 0.99, 0.0], ["N", 0.5987, 0.3214, -0.867], ["N", 0.3214, 0.5987, 0.867], ["H", 0.1018, 0.9793, -2.787], ["H", 0.2408, 0.8934, -2.012], ["H", 0.603, 0.7712, -1.615], ["H", 0.4754, 0.241, -1.494], ["H", 0.71, 0.6278, -1.298], ["H", 0.7374, 0.3404, -1.297], ["H", 0.3405, 0.7374, 1.297], ["H", 0.6278, 0.71, 1.298], ["H", 0.241, 0.4754, 1.494], ["H", 0.7712, 0.603, 1.615], ["H", 0.8934, 0.2408, 2.012], ["H", 0.9793, 0.1018, 2.787], ["S", 0.1781, 0.5701, -0.506], ["S", 0.5701, 0.1781, 0.506], ["O", 0.2026, 0.0132, -2.071], ["O", 0.7416, 0.7694, -1.619], ["O", 0.321, 0.6928, -1.564], ["O", 0.084, 0.3439, -0.766], ["O", 0.0209, 0.6512, -0.229], ["O", 0.6512, 0.0209, 0.229], ["O", 0.3439, 0.084, 0.766], ["O", 0.6928, 0.3211, 1.564], ["O", 0.7694, 0.7416, 1.619], ["O", 0.0131, 0.2026, 2.071]], "relaxed_in": "r²SCAN+rVV10"}, "bulk_crystal": {"cell": {"a": 11.687, "b": 7.492, "c": 11.261, "beta": 99.22}, "sites": [["Ca", "4e", 0, 0.0654, 0.25], ["N", "8f", 0.138, 0.3963, 0.7908], ["H", "8f", 0.0491, 0.3136, 0.4635], ["H", "8f", 0.0718, 0.3733, 0.101], ["H", "8f", 0.0853, 0.1214, 0.9932], ["H", "8f", 0.1408, 0.3094, 0.861], ["H", "8f", 0.1691, 0.4783, 0.3106], ["H", "8f", 0.1909, 0.0169, 0.9542], ["S", "8f", 0.1866, 0.3033, 0.6798], ["O", "8f", 0.02, 0.2702, 0.0889], ["O", "8f", 0.1179, 0.0754, 0.9245], ["O", "8f", 0.1252, 0.1334, 0.6602], ["O", "8f", 0.1582, 0.4275, 0.5773], ["O", "8f", 0.1874, 0.226, 0.2945]], "relaxed_in": "r²SCAN+rVV10", "starting_structure": "a calculated one from the Materials Project"}}, "values": {"exfoliation_energy_meV_per_Å2": 30.1, "exfoliation_energy_meV_per_atom": 49, "exfoliation_energy_without_relaxing_the_layer_meV_per_Å2": 39.2, "layer_band_gap_eV": 5.87, "layer_gap_is_direct": false, "layer_least_direct_gap_eV": 5.98, "layer_valence_top_at": "k = (0.5, −0.5)", "layer_conduction_bottom_at": "Γ", "layer_band_gap_hse06_eV": 6.65, "layer_ionisation_energy_eV": 6.72, "layer_electron_affinity_eV": 0.86, "layer_magnetic_order": "none", "layer_thickness_between_outermost_nuclei_Å": 5.57, "layer_strain_when_freed_percent": {"least": 0.6, "greatest": 0.9}, "layer_spacing_in_the_crystal_Å": 5.56, "shortest_contact_between_layers_Å": 1.8}, "ground_state": {"method": "r²SCAN+rVV10", "program": "dft", "energy_above_hull_meV_per_atom": 65, "magnetic_order": "none"}, "notes_on_the_results": {"notes": ["The layer changes its shape when it's freed, with atoms moving by up to 1.2 Å.", "Where the edges lie is less sure than the gap, since other valleys may come close.", "In HSE06, by the DFT code, at the same positions and without spin–orbit coupling, the layer's gap is 6.65 eV, indirect by 0.15 eV. The crystal's gap in HSE06 is 6.77 eV.", "The lowest empty level lies so near the vacuum's that it may be a diffuse state, which spreads out from the layer's faces. Its depth, and so the gap and the affinity, can depend much on the functional."]}, "run_times": {"this_property": ["r²SCAN+rVV10 single point, 13 runs: from 9 s (27 atoms, 16 k-points, cell with vacuum) to 17 s (54 atoms, 48 k-points) on 16 vCPUs (AMD EPYC), summing to 2.9 min.", "r²SCAN+rVV10 relaxation in a fixed cell, 7 runs: from 17 s (27 atoms, 16 k-points, cell with vacuum, 6 steps) to 36 s (54 atoms, 48 k-points, 8 steps) on 16 vCPUs (AMD EPYC), summing to 3.0 min.", "r²SCAN+rVV10 single point with band energies, 2 runs (27 atoms, 16 k-points, cell with vacuum): 11 s (bands at 18 k-points) and 22 s (bands at 33 k-points) on 16 vCPUs (AMD EPYC).", "HSE06 single point with band energies (27 atoms, 9 k-points, bands at 1 k-point, cell with vacuum): 22 s on 32 vCPUs (AMD EPYC).", "HSE06 single point (54 atoms, 16 k-points): 20 s on 16 vCPUs (AMD EPYC).", "Together these used 2.0 vCPU-hours."]}}